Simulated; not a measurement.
{"title": "Selective deposition: a molecule's loss from a full layer of EtSH [ethanethiol] on bare Cu(111), by H₂O [water]", "notation": "A star marks what is bound to the surface. Where an atom or a bond is called the face's, it may be the layer's.", "scope": "Only a few sorts of loss were searched, and “the by-product” is whatever leaves the layer. The co-reactant has to react within the layer. Any that splits elsewhere on the metal and diffuses in is left out. No other isomer of what leaves was searched.", "series": [{"series": "Selective deposition: a molecule's loss from a layer of EtSH [ethanethiol] on each surface, by H₂O [water]", "what_changes": "the surface"}, {"series": "Selective deposition: a molecule's loss from a layer of each inhibitor on bare Cu(111), by H₂O [water]", "what_changes": "the inhibitor"}, {"series": "Selective deposition: a molecule's loss from a layer of EtSH [ethanethiol] on bare Cu(111), by each co-reactant", "what_changes": "the co-reactant"}], "method": {"slab": "The slab was cut from the bulk crystal, with 4 atomic layers. The lowest 2 are held at the bulk's places. Its pattern was then repeated in a wider cell. It carries a layer of C₂H₅S from EtSH, held by S–Cu bonds (EtSH → C₂H₅S* + ½ H₂), with 9 in the cell, or 6.1 per nm². Learned potentials proposed that packing, and it's full by our own criterion. For each sort of loss up to three molecules were tried, from the half that the potential finds better held (or the nearest pairs, for a disulfide), and the easiest is given. A weaker one may go sooner, and the last ones later. For this record DFT relaxed all but the 54 held atoms of the slab's 180 (Cu₁₀₈C₁₈H₄₅S₉), in a periodic cell of 13.08 by 13.08 Å at 120° (1.48 nm²) that is 27.5 Å high.", "dft": "Plane-wave PAW DFT, with a cutoff of 540 eV (around which the plane waves fade out), a 2×2 mesh of k-points shifted from Γ by 0.5 and 0.5 of a step, Gaussian smearing of 0.2 eV and a dipole correction. Each gas is one molecule in a box, at the same cutoff. Structures were converged on r²SCAN+rVV10's own forces, to 0.03 eV/Å unless a doubt says otherwise, by our optimiser, in which a learned potential only chooses the next point. Each energy is then a single point with a search for lower electronic states, magnetic ones included. The values in optB88-vdW, rev-vdW-DF2 and RPBE are such single points on r²SCAN+rVV10's structures, and not those methods' own minima or saddles. RPBE has no dispersion term, so can put a state that dispersion binds, as it does a large adsorbed molecule, far too high.", "search_for_poses": "The bound state is the lowest unreacted one that the searches for reactions met, so only places near the reacting sites were tried.", "search_for_reactions": "The sorts of reaction were chosen by rule, from the molecule's groups and the face's sites. Each was searched with the potential PET-MAD (PET-MAD-S 1.6, learned from r²SCAN without spin), with D3(BJ) added, from many docked starts at a few sites of each kind, by climbing from half-made bonds and by driving them. DFT followed the likeliest paths of the likeliest sorts, going by their tops and by how firmly their products are held. A product is its own path's, and a lower one may lie at another site. A saddle has a negative curvature in DFT, and was followed down on both sides. No barrier was searched for between the gas, the bound state and a path's own start. A lower path, or another reaction altogether, may exist.", "warnings": "The optimiser's points go through the program's interface for dynamics, which can warn of a trajectory's energy whenever the search jumps to an unrelated structure. A real change of electronic state at a given structure shows against its single point, and is then listed as a doubt.", "states": "All of these are r²SCAN+rVV10's, unless a key names another method. An atom's number is its place in the cell, and a bonded neighbour is any atom within about 1.3 times the sum of the covalent radii, which at a saddle can be a mere contact. Energies count from the surface before the step, with any arriving gas far away. An imaginary wavenumber is from DFT's curvature along a direction that the optimiser's model gave, so its size is a lower limit. Where a molecule has no bound empty level, its LUMO is a state of its box. The dipole is the whole cell's, and is positive where its positive end is on top. Lists of vibrations hold the other atoms still, and so can give a smaller imaginary one. Positions are those of the molecule and the atoms that hold it, with the vacuum along +z."}, "known_errors": ["This method's transition states missed our check against measurements: r²SCAN+rVV10 put 18 of 19, mostly of small molecules on silicon and metals, lower against the gas than experiments do, and was off by 0.38 eV on average (76% of their mean size, or 3.7 decades in a rate at 250 °C), and rev-vdW-DF2 by 0.30 eV (59%). A second check judged r²SCAN+rVV10's mean errors by pass marks that we fixed beforehand. Its measurements are mostly of small molecules, and its desorptions mostly of weakly bound ones, near 200 K. The 55 free-energy barriers to desorption from metals were 22% off, mostly too high, which passes, but is no better than guessing one value for all (rev-vdW-DF2 was 30% off, mostly too low, and misses). Without Au and Ag r²SCAN+rVV10's error is 32%, which would miss. The 31 on bare oxides and graphite were 18% off, which passes (rev-vdW-DF2 was 29% off, and misses). The 20 prefactors of desorption were 1.5 decades off, mostly too high, which only just passes, but is no better than guessing one value for all. The 16 free-energy barriers to a first reaction on metals were 26% off, mostly too low, which misses (rev-vdW-DF2 was 26% off, mostly too low, and misses). The 14 free-energy barriers to a layer's decomposition on metals were 51% off, mostly too high, which misses, and is no better than guessing one value for all (rev-vdW-DF2 was 50% off, and misses). The worst was four times too high, in a perfect layer that left its fragments no free site, and 3 more layers gave no value. The 10 chances that a precursor reacts at a collision were 4.2 decades off, too high in 8, which misses, and is no better than guessing one value for all (rev-vdW-DF2 was 4.0 decades off, too high in 8, and misses). About half of those references are our estimates from the dose that saturates a face, whereas the calculation is for its best site. The 12 chances that H₂ or CH₄ reacts at a collision with a metal were 1.6 decades off, too high in 12, which passes (rev-vdW-DF2 was 1.0 decades off, too high in 10, and passes). The 43 full layers' densities were 27% off, which misses. On metals the outcome was right for 42 of 43 molecules that react on heating, and 18 of 27 that leave whole, which misses. Another 5 of its slowest cases hadn't ended. No rate was checked for a precursor of Mo, Ru or Hf, on a native oxide, or for any precursor on a layer.", "Outside the rates, energies are electronic ones, extrapolated to no smearing, with no zero-point, thermal or entropy terms and no spin–orbit coupling. They hold for this slab and coverage, and the slab's size wasn't varied for this case.", "The layer is one small, perfect patch, and its neighbours' rearranging adds noise to every energy. A molecule beside a gap, a step or an earlier loss may go much sooner. One that has made further bonds to the face or to its neighbours, which this layer leaves out, may go much later.", "These are calculated steps on ideal slabs, and no forecast of whether or where a film grows, even where the methods agree. A rule that we built on such steps called 22 of 50 published cases of selective deposition rightly (44%), where always saying “no selectivity” gets 25."], "binding": {"value": {"quantity": "adsorption energy, which is negative where it binds. With its sign turned it's the barrier to desorption, if none lies in the way of adsorption", "eV": {"r²SCAN+rVV10": -0.14, "optB88-vdW": -0.14, "rev-vdW-DF2": -0.11, "RPBE": 0.06}, "agreement": "The slab's 3 methods with dispersion agree on the sign, and span 0.03 eV, or 21% of r²SCAN+rVV10's value. RPBE, without dispersion, has the opposite sign to r²SCAN+rVV10."}, "held_by": "no bond or hydrogen bond, going by distances", "shortest_distances_Å": {"its H to the face's C": 2.59}, "states": {"the surface alone": {"bonded_neighbours_Å": {"H144": "C141 1.09", "C165": "H169 1.09, H168 1.09, H170 1.09, C166 1.52"}, "bader_charges_e": {"H144": -0.01, "C165": 0.05}, "work_function_eV": 3.16, "dipole_e_Å": 1.45}, "the free molecule": {"bonded_neighbours_Å": {"O181": "H182 0.96, H183 0.96", "H182": "O181 0.96", "H183": "O181 0.96"}, "bader_charges_e": {"O181": -1.13, "H182": 0.57, "H183": 0.57}, "homo_lumo_gap_eV": {"r²SCAN+rVV10": 7.22}}, "the bound molecule": {"bonded_neighbours_Å": {"H144": "C141 1.09", "C165": "H169 1.09, H168 1.09, H170 1.10, C166 1.52", "O181": "H183 0.96, H182 0.96", "H182": "O181 0.96", "H183": "O181 0.96"}, "bader_charges_e": {"H144": -0.02, "C165": 0.03, "O181": -1.15, "H182": 0.57, "H183": 0.57, "sum over the atoms from the gas": -0.01}, "work_function_eV": 3.55, "dipole_e_Å": 1.13}}, "vibrations": {"method": "r²SCAN+rVV10, harmonic, with imaginary wavenumbers written as negative", "moving_atoms": "H2O", "zero_point_energy_less_the_reactants_eV": 0.04, "wavenumbers_per_cm": [3881, 3786, 1639, 191, 170, 88, 72, 59, 52]}}, "reactions": [{"sort": "the group's replacement by the co-reactant", "equation": "C₂H₅S* + H₂O → EtSH + OH*", "reacting_bonds": {"where_the_path's_search_began": "at a Cu atom bonded to nine Cu and one S, for the third molecule that was tried", "bonds_to_form": ["H182–S127"], "bonds_to_break": ["O181–H182"], "pairs_that_the_search_drew_together": ["O181–Cu105"], "bonds_free_to_break_or_stay": ["S127–Cu102", "S127–Cu105", "S127–Cu106"]}, "outcome": "One saddle was found on the path. The product has a lower form, which a learned potential found and DFT relaxed, and the way to it wasn't calculated.", "doubts": ["Some of these results are doubtful; see the notes after them."], "values": [{"quantity": "barrier, from the bound molecule to the highest saddle", "eV": {"r²SCAN+rVV10": 0.98, "optB88-vdW": 0.97, "rev-vdW-DF2": 1.01, "RPBE": 1.68}, "agreement": "The slab's 3 methods with dispersion span 0.04 eV, or 4% of r²SCAN+rVV10's value."}, {"quantity": "energy of the highest saddle, from the reactants apart", "eV": {"r²SCAN+rVV10": 0.84, "optB88-vdW": 0.83, "rev-vdW-DF2": 0.91, "RPBE": 1.73}, "agreement": "The slab's 3 methods with dispersion agree on the sign, and span 0.08 eV, or 10% of r²SCAN+rVV10's value. RPBE, without dispersion, has the same sign as r²SCAN+rVV10."}, {"quantity": "reaction energy with all the products on the surface, from the reactants apart", "eV": {"r²SCAN+rVV10": 0.83, "optB88-vdW": 0.8, "rev-vdW-DF2": 0.9, "RPBE": 1.73}, "agreement": "The slab's 3 methods with dispersion agree on the sign, and span 0.10 eV, or 12% of r²SCAN+rVV10's value. RPBE, without dispersion, has the same sign as r²SCAN+rVV10."}, {"quantity": "reaction energy with the by-product in the gas, from the reactants apart", "eV": {"r²SCAN+rVV10": 1.77, "optB88-vdW": 1.71, "rev-vdW-DF2": 1.71, "RPBE": 1.02}, "agreement": "The slab's 3 methods with dispersion agree on the sign, and span 0.06 eV, or 3% of r²SCAN+rVV10's value. RPBE, without dispersion, has the same sign as r²SCAN+rVV10."}, {"quantity": "the same, with the product in its settled form", "eV": {"r²SCAN+rVV10": 1.26, "optB88-vdW": 1.24, "rev-vdW-DF2": 1.24, "RPBE": 0.5}, "agreement": "The slab's 3 methods with dispersion agree on the sign, and span 0.02 eV, or 2% of r²SCAN+rVV10's value. RPBE, without dispersion, has the same sign as r²SCAN+rVV10."}, {"quantity": "desorption energy of the by-product, which includes the surface's relaxation afterwards, with no barrier searched for", "eV": {"r²SCAN+rVV10": 0.94, "optB88-vdW": 0.91, "rev-vdW-DF2": 0.81, "RPBE": -0.71}, "agreement": "The slab's 3 methods with dispersion agree on the sign, and span 0.13 eV, or 14% of r²SCAN+rVV10's value. RPBE, without dispersion, has the opposite sign to r²SCAN+rVV10."}], "notes": ["Where two minima follow each other on the path, the saddle between them wasn't located. They can differ in conformation or in bonding."], "states": [{"state": "the path's start", "is": "a minimum", "energy_eV": 0.2, "lengths_Å": {"H182–S127": 3.26, "O181–H182": 0.98, "O181–Cu105": 2.32, "S127–Cu102": 2.26, "S127–Cu105": 3.22, "S127–Cu106": 2.25}, "other_bonds_since_the_reactants": "Cu103–S127 formed"}, {"state": "intermediate 1", "is": "a minimum", "energy_eV": 0.27, "lengths_Å": {"H182–S127": 2.03, "O181–H182": 0.98, "O181–Cu105": 2.14, "S127–Cu102": 2.46, "S127–Cu105": 3.55, "S127–Cu106": 2.35}, "other_bonds_since_the_reactants": "Cu84–S151 and Cu103–S127 formed, and Cu103–S151 parted"}, {"state": "the saddle", "is": "a saddle", "energy_eV": 0.84, "lengths_Å": {"H182–S127": 1.46, "O181–H182": 1.44, "O181–Cu105": 1.99, "S127–Cu102": 3.06, "S127–Cu105": 3.44, "S127–Cu106": 2.39}, "angles_deg": {"O181–H182–S127": 163, "Cu102–S127–H182": 61, "Cu105–S127–H182": 43, "Cu106–S127–H182": 90}, "imaginary_wavenumber_per_cm": 201, "bonded_neighbours_Å": {"Cu102": "9 Cu at 2.41 to 2.56", "Cu105": "O181 1.99, 9 Cu at 2.41 to 2.56", "Cu106": "S127 2.39, 9 Cu at 2.47 to 2.60", "S127": "H182 1.46, C126 1.83, Cu106 2.39", "O181": "H183 0.97, Cu105 1.99, Cu101 2.14", "H182": "S127 1.46"}, "bader_charges_e": {"Cu102": 0.02, "Cu105": 0.19, "Cu106": 0.12, "S127": -0.28, "O181": -1.18, "H182": 0.31}, "work_function_eV": 3.16, "dipole_e_Å": 1.45, "other_bonds_since_the_reactants": "Cu101–O181 formed"}, {"state": "the path's end", "is": "a minimum", "energy_eV": 0.83, "lengths_Å": {"H182–S127": 1.38, "O181–H182": 1.73, "O181–Cu105": 1.97, "S127–Cu102": 3.16, "S127–Cu105": 3.51, "S127–Cu106": 2.42}, "bonded_neighbours_Å": {"Cu102": "9 Cu at 2.41 to 2.55", "Cu105": "O181 1.97, 9 Cu at 2.42 to 2.55", "Cu106": "S127 2.42, 9 Cu at 2.47 to 2.59", "S127": "H182 1.38, C126 1.83, Cu106 2.42", "O181": "H183 0.97, Cu105 1.97, Cu101 2.09", "H182": "S127 1.38"}, "bader_charges_e": {"Cu102": 0.01, "Cu105": 0.2, "Cu106": 0.11, "S127": -0.14, "O181": -1.18, "H182": 0.16}, "work_function_eV": 3.14, "dipole_e_Å": 1.47, "other_bonds_since_the_reactants": "Cu101–O181 formed"}, {"state": "the surface after the step", "is": "a minimum", "lengths_Å": {"O181–Cu105": 1.93}, "bonded_neighbours_Å": {"Cu102": "9 Cu at 2.43 to 2.54", "Cu105": "O181 1.93, 9 Cu at 2.43 to 2.56", "Cu106": "9 Cu at 2.44 to 2.54", "O181": "H183 0.97, Cu105 1.93, Cu101 2.08"}, "bader_charges_e": {"Cu102": 0.06, "Cu105": 0.22, "Cu106": 0.04, "O181": -1.16}, "work_function_eV": 3.3, "dipole_e_Å": 1.34, "other_bonds_since_the_reactants": "Cu101–O181 formed, and Cu95–S143 parted"}, {"state": "the leaving gas", "is": "a molecule of C₂H₆S", "lengths_Å": {"H182–S127": 1.34}, "bonded_neighbours_Å": {"S127": "H182 1.34, C126 1.82", "H182": "S127 1.34"}, "bader_charges_e": {"S127": 0.0, "H182": -0.06}, "homo_lumo_gap_eV": {"r²SCAN+rVV10": 5.41}}, {"state": "the settled product", "bonded_neighbours_Å": {"Cu102": "O181 2.03, 9 Cu at 2.46 to 2.62", "Cu105": "O181 2.03, 9 Cu at 2.44 to 2.62", "Cu106": "O181 2.03, 9 Cu at 2.44 to 2.58", "O181": "H183 0.96, Cu106 2.03, Cu102 2.03, Cu105 2.03"}, "bader_charges_e": {"Cu102": 0.2, "Cu105": 0.22, "Cu106": 0.22, "O181": -1.21}, "work_function_eV": 3.21, "dipole_e_Å": 1.41}], "vibrations_at_its_top": {"method": "r²SCAN+rVV10, harmonic, with imaginary wavenumbers written as negative", "moving_atoms": "C2H7OS", "zero_point_energy_less_the_reactants_eV": -0.02, "wavenumbers_per_cm": [3585, 3113, 3079, 3071, 3042, 3001, 1486, 1475, 1470, 1389, 1350, 1272, 1258, 1205, 1058, 1026, 971, 805, 762, 725, 652, 573, 378, 350, 265, 246, 141, 128, 121, 112, 94, 60, -201]}, "positions_Å": {"the saddle": "Cu101 0.76 8.84 12.32; Cu102 2.94 10.13 12.02; Cu105 2.93 7.57 12.08; Cu106 5.09 8.85 12.28; C125 4.00 8.12 16.94; C126 4.94 8.07 15.75; S127 4.52 9.38 14.54; H128 4.03 9.09 17.43; H129 2.97 7.93 16.63; H130 4.28 7.36 17.67; H131 5.98 8.25 16.03; H132 4.89 7.11 15.22; O181 2.08 8.06 13.81; H182 3.19 8.81 14.33; H183 1.74 7.25 14.24", "the surface after the step": "Cu101 0.76 8.85 12.32; Cu102 2.95 10.12 12.08; Cu105 2.97 7.60 12.10; Cu106 5.10 8.83 12.07; O181 2.17 8.25 13.73; H183 1.84 7.48 14.21"}, "notes_on_the_results": {"doubts": ["Another proposed path, which might be lower, came to nothing in DFT. The path has a hump, at which no saddle was found."]}}], "run_times": ["r²SCAN+rVV10 relaxation, with the learned potential PET-MAD choosing the steps, 6 runs (174 to 183 atoms): 256 to 889 s each on 16 vCPUs (AMD EPYC, Intel Xeon).", "r²SCAN+rVV10 single point, with a search for lower electronic states, 10 runs (174 to 183 atoms): 1,151 to 3,788 s each on 16 vCPUs (AMD EPYC, Intel Xeon).", "r²SCAN+rVV10 relaxation of a molecule in the DFT code, with the learned potential PET-MAD choosing the steps, 2 runs (3 to 9 atoms): 14 to 68 s each on 8 vCPUs (AMD EPYC, Intel Xeon).", "r²SCAN+rVV10 single point of a molecule in the DFT code, with a search for lower electronic states, 2 runs (3 to 9 atoms): 15 to 72 s each on 8 vCPUs (AMD EPYC, Intel Xeon).", "search for the step's paths with the learned potential PET-MAD and D3(BJ) (183 atoms): 6,872 s on 32 vCPUs (AMD EPYC).", "r²SCAN+rVV10 search for saddles and their ends in the DFT code, with the learned potential PET-MAD choosing the steps (183 atoms): 16,727 s on 16 vCPUs (AMD EPYC).", "anneals by molecular dynamics, and relaxations with a learned potential, and not DFT (174 atoms): 47 s on one shared H100.", "rev-vdW-DF2 single point, with a search for lower electronic states, 2 runs (174 to 180 atoms): 570 to 735 s each on 16 vCPUs (AMD EPYC).", "optB88-vdW single point, with a search for lower electronic states, 2 runs (174 to 180 atoms): 581 to 663 s each on 16 vCPUs (AMD EPYC, Intel Xeon).", "RPBE single point, with a search for lower electronic states, 2 runs (174 to 180 atoms): 499 to 694 s each on 16 vCPUs (AMD EPYC).", "rev-vdW-DF2 single point of a molecule in the DFT code, with a search for lower electronic states, 2 runs (3 to 9 atoms): 9 to 68 s each on 8 vCPUs (AMD EPYC, Intel Xeon).", "optB88-vdW single point of a molecule in the DFT code, with a search for lower electronic states, 2 runs (3 to 9 atoms): 16 to 70 s each on 8 vCPUs (AMD EPYC, Intel Xeon).", "RPBE single point of a molecule in the DFT code, with a search for lower electronic states, 2 runs (3 to 9 atoms): 6 to 38 s each on 8 vCPUs (AMD EPYC, Intel Xeon).", "rev-vdW-DF2 single points on 4 structures in the DFT code, with a search for lower electronic states (183 atoms): 2,348 s on 16 vCPUs (AMD EPYC).", "optB88-vdW single points on 4 structures in the DFT code, with a search for lower electronic states (183 atoms): 2,162 s on 16 vCPUs (AMD EPYC).", "RPBE single points on 4 structures in the DFT code, with a search for lower electronic states (183 atoms): 2,308 s on 16 vCPUs (AMD EPYC).", "r²SCAN+rVV10 force constants by finite differences in the DFT code, 5 runs (174 to 183 atoms): 1,611 to 11,460 s each on 16 vCPUs (Intel Xeon).", "r²SCAN+rVV10 force constants by finite differences in the DFT code, 2 runs (3 to 9 atoms): 57 to 321 s each on 8 vCPUs (AMD EPYC, Intel Xeon)."]}